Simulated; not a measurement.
{"formula": "Tl3OsCl7", "space_group": "Cm", "property": "Mössbauer parameters", "of": {"nucleus": "189Os"}, "method": {"name": "r²SCAN+rVV10", "program": "dft", "known_error": "These runs use the DFT code's usual PAW data, as the ground state did."}, "notes": ["The parameters are for atoms at rest. Velocities are for the γ ray of 36.2 keV. The coupling is eQVzz, for the ground level's tabulated quadrupole moment Q of +860 mb (Stone, IAEA, INDC(NDS)-0833, 2021).", "The hyperfine field rests on the calculated magnetic order, leaves out its orbital and dipolar parts, which can be as large, and isn't given as a value. It has hardly been tested at this nucleus, and may be several times off.", "The isomer shift is against a source of ¹⁸⁹Ir, from the density at the nucleus by a straight line that is fitted to the measured shifts of 5 sites. So few sites, none of them in an alloy, make the known error itself unsure, and three of them are complex ions, which we calculated in salts of our own choice. We haven't compared this nucleus's calculated couplings with measured ones.", "Spin–orbit coupling is left out, which can move the gradients at and beside Tl and Os. In our tests it moved some heavy elements' by next to nothing, and Bi's in Bi₂Se₃ by over half.", "The gradients are those of the magnetic state, whose order, uneven filling of the orbitals or slight distortion can give a site a gradient or an asymmetry that the structure's symmetry forbids.", "The gradient at Os depends on how its open d shell is filled, which spin–orbit coupling, left out here, can change. In our tests on four salts of Fe with nearly degenerate d orbitals, the splittings were mostly 1.6 to 3 times too large.", "The remaining notes are on the crystal's structure and ground state.", "Without a U, the gap in r²SCAN+rVV10 of a compound with moments on an open d shell can be several times too narrow.", "The magnetic orders were compared without spin–orbit coupling, which is strong on Os, and can change which is lowest.", "r²SCAN+rVV10 can choose the wrong magnetic order, or give one to a crystal that really has none."], "caution": "The crystal's structure or ground state is in some doubt; see the notes after the results.", "values": {"sites": {"Os": {"isomer_shift_mm_per_s": 1.04, "quadrupole_coupling_mm_per_s": 25.39, "Vzz_1e21_V_per_m2": 35.6, "asymmetry": 0.07, "Vzz_axis": "along b", "contact_hyperfine_field_T": null}}}, "structure": {"cell": {"a": 9.476, "b": 9.767, "c": 7.36, "beta": 112.76}, "sites": [["Tl", "2a", 0, 0, 0], ["Tl", "4b", 0.0223, 0.2545, 0.4435], ["Os", "2a", 0.5132, 0, 0.9332], ["Cl", "2a", 0.372, 0, 0.1359], ["Cl", "2a", 0.6519, 0, 0.7301], ["Cl", "2a", 0.9593, 0, 0.6062], ["Cl", "4b", 0.1769, 0.3288, 0.1234], ["Cl", "4b", 0.3563, 0.1715, 0.739]], "relaxed_in": "r²SCAN+rVV10", "starting_structure": "a calculated one from the Alexandria database"}, "ground_state": {"method": "r²SCAN+rVV10", "program": "dft", "energy_above_hull_meV_per_atom": 86, "magnetic_order": "antiferromagnetic"}, "notes_on_the_results": {"notes": ["At Os the calculation gives a contact hyperfine field of size 51.3 T.", "By Löwdin's projections in the DFT code, Os's d orbitals hold 6.38 electrons, and dxy + dx²−y² − (dxz + dyz)/2 − dz² is +0.59, with z along the axis of Vzz. These counts move charge from anions to cations, so they compare only between sites with like neighbours, and to about 0.03 electron. A positive imbalance makes Vzz more positive, but uneven p orbitals, which aren't counted, often outweigh it.", "The remaining notes are on the crystal's structure and ground state.", "The crystal's relaxation moved far from the starting structure."]}, "run_times": {"this_property": ["r²SCAN+rVV10 single point with electric field gradients (22 atoms, 192 k-points, spin-polarised): 4.2 min on 16 vCPUs (Intel Xeon).", "r²SCAN+rVV10 single point (22 atoms, 192 k-points, spin-polarised): 5.1 min on 16 vCPUs (Intel Xeon).", "Together these used 2.5 vCPU-hours."]}}